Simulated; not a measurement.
{"formula": "C5H12CuIN2S", "space_group": "P-1", "property": "large polarons", "method": {"name": "r²SCAN+rVV10, by Fröhlich's model and Feynman's solution of it, from the band masses, the Born charges and the vibrations at Γ, with the response to a field in r²SCAN", "program": "dft", "known_error": "In our tests on six simple semiconductors and halides, the electrons' coupling lay within 20% of the value that follows from measurements in five (listed by Devreese, arXiv:cond-mat/0004497) and was half of it in CuCl (whose measured phonon we took from memory), and holes, edges of d or f bands and compounds of Pb, Bi or Po weren't tested."}, "notes": ["Spin–orbit coupling is left out. Where an edge is made of the levels of I, other than s levels, it can change that carrier's mass severalfold, and the other values change with the mass.", "Masses are in electron masses, at the polar phonons' energy from each band edge, and α is the Fröhlich coupling. The model leaves out short-range forces, which can trap a carrier whatever its α.", "Here k is in the reciprocal vectors of the cell that is given.", "The remaining notes are on the crystal's structure and ground state.", "r²SCAN binds monovalent Cu in halides too weakly against divalent Cu and the metal, by 0.3 to 0.5 eV for each Cu atom in our tests against measurement. So it makes the real CuCl, CuBr and CuI unstable, and halides with less Cu too stable.", "r²SCAN+rVV10 puts Cu's and Ag's filled d levels too high, so such a compound's gap is typically 0.6 to 1.1 eV too narrow, and can close."], "structure": {"cell": {"a": 5.83, "b": 7.523, "c": 11.265, "alpha": 103.65, "beta": 94.93, "gamma": 89.76}, "sites": [["N", "2i", 0.0206, 0.3124, 0.1802], ["N", "2i", 0.1046, 0.2019, 0.5711], ["H", "2i", 0.0109, 0.969, 0.8256], ["H", "2i", 0.029, 0.4075, 0.8147], ["H", "2i", 0.0589, 0.2531, -0.0095], ["H", "2i", 0.0612, 0.3789, 0.3736], ["H", "2i", 0.2312, 0.8299, 0.7531], ["H", "2i", 0.231, 0.88, 0.9164], ["H", "2i", 0.2406, 0.5105, 0.7468], ["H", "2i", 0.241, 0.5622, 0.9103], ["H", "2i", 0.272, 0.4065, 0.0848], ["H", "2i", 0.2804, 0.1671, 0.0811], ["H", "2i", 0.2793, 0.4701, 0.3017], ["H", "2i", 0.2734, 0.2305, 0.3], ["Cu", "2i", 0.4057, 0.1073, 0.5977], ["C", "2i", 0.088, 0.7919, 0.467], ["C", "2i", 0.1243, 0.8547, 0.8297], ["C", "2i", 0.1343, 0.5299, 0.8235], ["C", "2i", 0.1696, 0.2825, 0.076], ["C", "2i", 0.1705, 0.3512, 0.298], ["S", "2i", 0.3566, 0.7818, 0.5235], ["I", "2i", 0.4166, 0.8146, 0.1743]], "relaxed_in": "r²SCAN+rVV10", "starting_structure": "a measured one from the Crystallography Open Database"}, "values": {"electron_frohlich_coupling": null, "electron_polaron_binding_meV": null, "electron_polaron_mass_m_e": null, "hole_frohlich_coupling": 4.66, "hole_polaron_binding_meV": 85, "hole_polaron_mass_m_e": null, "mean_longitudinal_polar_phonon_meV": 17}, "ground_state": {"method": "r²SCAN+rVV10", "program": "dft", "energy_above_hull_meV_per_atom": 159, "magnetic_order": "none"}, "notes_on_the_results": {"notes": ["ε∞ is 3.22 and ε₀ is 4.22, and 1/ε∞ − 1/ε₀, as a mean over directions, is 0.0748. The longitudinal polar modes that screen most lie between 11 and 23 meV.", "Electrons, at Γ: the conductivity mass is 1.2, and α uses ⟨√m⟩² = 1.2. Summed over the polar modes, α is 2.42, and with a mean phonon of 17 meV the length √(ħ/2mω) is 13.7 Å. The polaron is bound by 42.9 meV, and its mass is 2.0. None of these numbers for the electrons counts as a value, since in r²SCAN+rVV10 another valley at a point near k = (0.02, 0.49, −0.02), or a flat stretch of the band, lies within 0.05 eV of their edge, and the model leaves that out.", "Holes, at the zone-boundary point k = (0.5, 0, 0): the conductivity mass is 3.6, and α uses ⟨√m⟩² = 4.2. Summed over the polar modes, α is 4.66, and with a mean phonon of 17 meV the length √(ħ/2mω) is 7.3 Å. The polaron is bound by 85.3 meV, and its mass is 17. With the band's anisotropy, the coupling adds to the polaron's mass, to first order, as α = 5.98 would in a round band. By direction and band, the masses run from about 1.7 to 32 or more, so one mass stands for them only roughly. The polaron's mass counts as no value, since at so strong a coupling it rises steeply with any error in α, and the carrier may trap itself.", "Each band within 0.12 eV of an edge is calculated out to 0.4 Å⁻¹ from it, and interpolated smoothly between the calculated directions. The conductivity mass is from the carriers' mean squared speed in those bands, by Boltzmann's weights. Their kT is set to two fifths of the phonons' energy, so that a parabolic band's current would be carried at that energy.", "For the coupling and the range of masses, a band is taken as a parabola in each direction, which understates α and the polaron's mass where it flattens further out. Where it doesn't reach the phonons' energy, the parabola is fitted where it comes nearest to that, and is rough. In the coupling, a split-off band counts by its Boltzmann factor at 300 K, or is left out if it's over 0.04 eV away and flat in some direction. A polaron's mass is the conductivity mass times the factor that Feynman's whole solution gives for the ellipsoid that best fits its band.", "The remaining notes are on the crystal's structure and ground state.", "Its volume ends 7% smaller than in the measured structure from which it began. The calculation leaves out thermal and zero-point expansion."]}, "run_times": {"this_property": ["r²SCAN+rVV10 finite-difference Γ-point phonons with their ground state (44 atoms, 24 k-points): 4.2 h on 16 vCPUs (AMD EPYC).", "r²SCAN DFPT permittivity and Born charges with their ground state (44 atoms, 24 k-points, 192-point k-mesh for the field's response in a reduced basis): 13 min on 16 vCPUs (AMD EPYC).", "r²SCAN+rVV10 single point with band energies, 5 runs (44 atoms, 24 k-points): from 21 s (bands at 23 k-points) to 40 s (bands at 52 k-points) on 16 vCPUs, summing to 2.8 min.", "Together these used 71 vCPU-hours."]}}